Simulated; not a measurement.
{"formula": "K2Na(NH2)3", "space_group": "P4_2/m", "property": "lattice thermal conductivity", "of": {"temperature_K": 300}, "method": {"name": "the phonons' Boltzmann equation with three-phonon, four-phonon and isotope scattering, and wave-like tunnelling between branches, on forces from r²SCAN", "program": "The DFT code, phono3py 4.13 and FourPhonon 1.3, with our own scripts for the force constants", "known_error": "In our tests near 300 K, some in PBEsol, crystals that were too anharmonic for this method or had imaginary modes came out at 0.3 to 4 times the measured value."}, "notes": ["An element's sites are numbered in the order in which the structure lists them.", "Wavevectors q are in the reciprocal axes of the conventional cell.", "The remaining notes are on the crystal's structure and ground state.", "The gap in r²SCAN is typically 20 to 30% too narrow, by our tests."], "caution": "Some of these results are doubtful; see the notes after them.", "structure": {"cell": {"a": 6.995, "c": 12.298}, "sites": [["K", "2a", 0, 0, 0], ["K", "2f", 0.5, 0.5, 0.25], ["K", "4i", 0, 0.5, 0.152], ["Na", "4j", 0.3647, 0.3287, 0], ["N", "4j", 0.2749, 0.6599, 0], ["N", "8k", 0.1894, 0.7324, 0.3356], ["H", "8k", 0.0611, 0.668, 0.3521], ["H", "8k", 0.1512, 0.8344, 0.2802], ["H", "8k", 0.2501, 0.2927, 0.4351]], "relaxed_in": "r²SCAN", "starting_structure": "a measured one from the Crystallography Open Database"}, "values": {"conductivity_W_per_m_K": null}, "ground_state": {"method": "r²SCAN", "program": "dft", "energy_above_hull_meV_per_atom": 0, "magnetic_order": "none"}, "notes_on_the_results": {"notes": ["The conductivity isn't settled, since the calculation gives its phonons a mean width of 86.7% of their frequencies, counting none as over 100%, which is too wide for the method, whose limit is 8%. That width may be the method's error, since the crystal has stiff bonds, with phonons up to 3451 cm⁻¹, and where such bonds swing, as in a molecular ion, this method can overstate four-phonon scattering. Without four-phonon scattering, whose calculated rates are unsure once they are so high, the mean width would be 5.8%. The fitted force constants give no imaginary phonon.", "The solution itself came to 2.25 W/(m K), as a mean over directions. That and the figures below may be far off, and count as no values. In our tests, crystals that were too anharmonic mostly came out at 0.4 to 0.9 times their measured conductivities, but CuI at 4 times. The force constants were fitted to the forces in 36 randomly displaced supercells, with Born charges found by perturbation theory with r²SCAN.", "By direction, the solution came to 2.08 W/(m K) in the plane of a and b, and 2.60 along c.", "The heat capacity is 2.14 MJ/(m³ K). In displacements as large as classical thermal motion's, the cubic forces are 25% of the harmonic ones. The strongest bonds set that figure, which says little of a loosely held atom. Over all the modes, most of which carry little heat, the phonons' widths are on average 86.7% of their frequencies, and would be 5.8% without four-phonon scattering. Four-phonon collisions make 82% of the scattering of those that carry the heat.", "Half of the heat is carried by phonons below 33 cm⁻¹, and nine tenths below 65, in a spectrum that reaches 3451 and whose widest gap runs from 1568 to 3359. Half is carried by free paths of over 1.9 nm, in modes that hold 0.31% of the heat capacity. Half is carried by phonons that are faster than 2.3 km/s, and half by those that live longer than 0.71 ps. These medians follow whichever modes still carry the heat, so more scattering can raise them.", "By frequency, 37% of the heat is carried below 30 cm⁻¹, and from there, in steps of 10 cm⁻¹, the shares are 23, 19, 10, 3, 2, 1 and 1%, with 5% above 100. By branch, counted from the lowest at each wavevector, the first 6 carry 30, 28, 21, 5, 6 and 1%, and the other 138 together 9%.", "These are the 8 modes with the largest shares of the heat on this mesh of 75 wavevectors, each with its number of equivalent wavevectors, its frequency, speed and lifetime, and their joint share: branch 3 at q = (1/5, 0, 0), ×4, 41 cm⁻¹, 4.1 km/s, 0.59 ps, 9.4%; branch 1 at q = (0, 0, 1/3), ×2, 22 cm⁻¹, 2.3 km/s, 3.5 ps, 9.0%; branch 2 at q = (0, 0, 1/3), ×2, 22 cm⁻¹, 2.3 km/s, 3.5 ps, 9.0%; branch 3 at q = (0, 0, 1/3), ×2, 36 cm⁻¹, 3.8 km/s, 1.0 ps, 6.9%; branch 1 at q = (1/5, 0, 0), ×4, 22 cm⁻¹, 2.3 km/s, 1.3 ps, 6.5%; branch 1 at q = (1/5, 0, 1/3), ×8, 29 cm⁻¹, 2.0 km/s, 0.93 ps, 6.3%; branch 2 at q = (1/5, 0, 0), ×4, 23 cm⁻¹, 2.4 km/s, 1.1 ps, 6.1%; branch 2 at q = (1/5, 0, 1/3), ×8, 32 cm⁻¹, 2.2 km/s, 0.71 ps, 5.6%. The modes nearest Γ also stand for the longer waves that the mesh misses, so their shares, and those of the lowest frequencies, depend on the mesh. The four-phonon rates are sampled at random, so the lifetime and share of a mode that is scattered mostly that way can be far off.", "It would be 23% higher without four-phonon scattering, the same with one isotope of each element, and the same by relaxation times. Tunnelling between modes gives 97% of it, or 2.2 W/(m K), which is left out of the shares of the heat above. In grains of 100 nm, whose walls scatter every phonon, it is 2.25 W/(m K), or 100% as much. That includes 2.2 W/(m K) of tunnelling, which was calculated again with the walls' scattering added to the modes' widths. Of the heat in those grains, tunnelling aside, half is carried below 33 cm⁻¹ and nine tenths below 66, and the lowest three branches carry 78%. With tunnelling, the conductivity within such a grain is 2.08 W/(m K) along a, 2.08 along b and 2.60 along c. Tunnelling isn't calculated again for the mean values without four-phonon scattering and with one isotope of each element, but is held at 2.2 W/(m K).", "By the fitted force constants, the lowest optical mode at Γ is 61 cm⁻¹, moving the atoms mostly perpendicular to c, with 53% of its kinetic energy on K (25% on K1 and 24% on K3), 22% on Na and 21% on N (12% on N1); and the lowest mode of the waves that double the cell, at M, is 30 cm⁻¹, moving the atoms mostly along c, with 78% of its kinetic energy on K (48% on K2 and 16% on K1) and 17% on N (11% on N2). Under 40 cm⁻¹ the fit can be off by tens of cm⁻¹, and can hide a weak instability. A mode can be low because its atoms are heavy, so these shares needn't show which atom is held most loosely.", "At 300 K its phonons are strongly damped. Heat then also shifts their frequencies, which is left out, and can change the value by a third or more. The widths and the four-phonon share may be too high, and the conductivity too low, since the crystal has stiff bonds, with phonons up to 3451 cm⁻¹, and where such bonds swing, as in a molecular ion, this method can overstate four-phonon scattering. Hydrogen's zero-point motion is large, and its effect on the force constants is left out. In our test, r²SCAN gave LiH 1.5 times its measured conductivity, and NaH 3 times a pressed pellet's.", "A separate calculation of its harmonic spectrum, by frozen waves, found no imaginary mode at its own wavevectors."]}, "run_times": {"this_property": ["Drawing of randomly displaced supercells: 5 s on 4 vCPUs (AMD EPYC).", "r²SCAN single point, 40 runs: from 8 s (144 atoms, 2 k-points) to 51 s (240 atoms, 6 k-points) on 16 vCPUs (AMD EPYC), summing to 11 min.", "r²SCAN DFPT permittivity and Born charges with their ground state (48 atoms, 36 k-points, further k-points of its own for the field's response): 27 s on 16 vCPUs (AMD EPYC).", "phono3py and FourPhonon, phonon Boltzmann transport with three-phonon scattering and randomly sampled four-phonon processes, after a fit of force constants to given forces (48 atoms, 75 three-phonon q-points): 6.9 min on 16 vCPUs (AMD EPYC).", "Together these used 4.8 vCPU-hours."]}}